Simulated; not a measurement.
{"formula": "BaInGe2", "space_group": "Pnma", "property": "plasma frequency and Fermi velocity", "method": {"name": "r²SCAN", "program": "The DFT code and BoltzTraP2 26.3.1", "known_error": "In our tests on 28 metals, its plasma frequencies missed the measured ones by 13% in the median and were mostly too high, most of all in the magnets Fe and FeSn, at 1.7 and 2.6 times the measured."}, "notes": ["BoltzTraP2 interpolated the bands from 580 irreducible k-points. The sums over the Fermi surface are at 300 K, without spin–orbit coupling. The plasma frequency is Drude's, unscreened. All electrons are taken to have one mean free path λ, which isn't calculated. Correlations that make electrons heavier are left out."], "values": {"plasma_frequency_eV": 2.3, "rms_fermi_velocity_1e5_m_per_s": 3.58, "resistivity_times_mean_free_path_1e-16_ohm_m2": 36.2, "lowest_plasma_frequency_eV": 1.07, "highest_plasma_frequency_eV": 3.58, "resistivity_times_mean_free_path_along_best_axis_1e-16_ohm_m2": 16.0, "resistivity_times_mean_free_path_along_worst_axis_1e-16_ohm_m2": 133}, "structure": {"cell": {"a": 9.32, "b": 4.057, "c": 11.93}, "sites": [["Ba", "4c", 0.1589, 0.25, 0.1172], ["In", "4c", 0.4582, 0.25, 0.901], ["Ge", "4c", 0.1177, 0.25, 0.7943], ["Ge", "4c", 0.2785, 0.25, 0.3924]], "relaxed_in": "r²SCAN", "starting_structure": "a calculated one from the Alexandria database"}, "ground_state": {"method": "r²SCAN", "program": "dft", "energy_above_hull_meV_per_atom": 110, "magnetic_order": "none"}, "notes_on_the_results": {"notes": ["The plasma frequency is 3.58 eV along b, 1.41 along a and 1.07 along c, with a root mean square of 2.30. On their own k-mesh, these sums have 0.45 states per eV and atom at the Fermi level.", "The resistivity times λ is 16.0 × 10⁻¹⁶ Ω m² along b, 79.3 along a and 133 along c, with a harmonic mean of 36.2."]}, "run_times": {"this_property": ["r²SCAN single point with band energies, 7 runs (16 atoms, 120 k-points): from 13 s (bands at 40 k-points) to 67 s (bands at 580 k-points) on 16 vCPUs, summing to 5.0 min.", "BoltzTraP2, band interpolation and Boltzmann transport, 4 runs (16 atoms): from 3 s (7 bands, 40 irreducible k-points) to 4 s (9 bands, 580 irreducible k-points) on 4 vCPUs (AMD EPYC), summing to 14 s.", "Together these used 81 vCPU-minutes."]}}